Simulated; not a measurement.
{"series": "Ti adatoms at steps of Zr", "what_changes": "the step", "about": "These values are gathered from the members' own records, and the series may have further members that aren't given here. A pair of members is compared in the methods that have both. The methods disagree on it if two put it in opposite orders, each by more than any stated margin, and it's otherwise too close to tell if one is within that margin. Signs are counted likewise. A percentage is null where the mean size is within the margin. Agreement between methods doesn't show that they're right.", "quantities": [{"quantity": "barrier for hopping along the step's foot, in eV", "methods_and_checks": ["Plane-wave PAW in the DFT code. Sites and paths were searched on a learned potential that was corrected to each member's first method, and were converged in every semilocal one, while any hybrid's values are single points. The steps lie only four to six rows apart, and wider terraces weren't tried. That, the slab's thinness and its k-mesh can each move a small value by a large part of itself. A barrier for hopping is the highest saddle on the lowest route that was found from the adatom's lowest site to a copy of it, less that site's energy. Against 5 measured barriers along steps, r²SCAN+rVV10's median error is 35% (0.27 eV), and against 10 measured Ehrlich–Schwoebel barriers it is 0.15 eV (120% of their mean size), with 0.68 eV the worst. PBEsol's are 39% and 136%, and RPBE's 30% and 98%. Always guessing the median measured value would err by 18% and 0.05 eV (44%), so both miss our marks. It was noticed afterwards that one measured descent probably counts from a trap at the step's brink. Counted so, r²SCAN+rVV10's median error falls to 0.10 eV (85%), which still misses. Real steps have kinks, at which descent can be easier."], "members": [{"member": "a B step (with a triangular microfacet) of Zr(0001)", "note": "Its own record lists a doubt.", "PBEsol": 0.165, "r²SCAN+rVV10": 0.09, "RPBE": 0.083}, {"member": "an A step (with a square microfacet) of Zr(0001)", "note": "Its own record lists a doubt.", "PBEsol": 0.401, "r²SCAN+rVV10": 0.452, "RPBE": 0.385}], "agreement": {"margin": 0.02, "all methods": {"on_each_member's_sign": {"agree": 2, "disagree": 0}, "on_each_pair's_order": {"agree": 1, "disagree": 0}}, "r²SCAN+rVV10 against PBEsol": {"on_each_member's_sign": {"agree": 2, "disagree": 0}, "on_each_pair's_order": {"agree": 1, "disagree": 0}, "mean_difference": -0.012, "mean_absolute_difference_as_percent_of_the_mean_size": 22.3, "mean_absolute_difference_in_changes_between_members_as_percent_of_their_mean_size": 53.4}, "RPBE against PBEsol": {"on_each_member's_sign": {"agree": 2, "disagree": 0}, "on_each_pair's_order": {"agree": 1, "disagree": 0}, "mean_difference": -0.049, "mean_absolute_difference_as_percent_of_the_mean_size": 17.3, "mean_absolute_difference_in_changes_between_members_as_percent_of_their_mean_size": 28.0}}}, {"quantity": "adsorption energy at the step's foot, in eV", "methods_and_checks": ["Plane-wave PAW in the DFT code. Sites and paths were searched on a learned potential that was corrected to each member's first method, and were converged in every semilocal one, while any hybrid's values are single points. The steps lie only four to six rows apart, and wider terraces weren't tried. That, the slab's thinness and its k-mesh can each move a small value by a large part of itself. An adsorption energy is from the clean slab and the free atom, and is negative where the atom binds. Against 26 measured adsorption energies of metal atoms, nearly all on metals, r²SCAN+rVV10's median error is 26% (0.53 eV; always guessing the measured median gives 15%), and it binds too strongly in 21. That misses our mark of 10%."], "members": [{"member": "a B step (with a triangular microfacet) of Zr(0001)", "note": "Its own record lists a doubt.", "PBEsol": -5.396, "r²SCAN+rVV10": -4.468, "RPBE": -4.416}, {"member": "an A step (with a square microfacet) of Zr(0001)", "note": "Its own record lists a doubt.", "PBEsol": -5.238, "r²SCAN+rVV10": -4.424, "RPBE": -4.297}], "agreement": {"margin": 0.02, "all methods": {"on_each_member's_sign": {"agree": 2, "disagree": 0}, "on_each_pair's_order": {"agree": 1, "disagree": 0}}, "r²SCAN+rVV10 against PBEsol": {"on_each_member's_sign": {"agree": 2, "disagree": 0}, "on_each_pair's_order": {"agree": 1, "disagree": 0}, "mean_difference": 0.871, "mean_absolute_difference_as_percent_of_the_mean_size": 16.4, "mean_absolute_difference_in_changes_between_members_as_percent_of_their_mean_size": 72.2}, "RPBE against PBEsol": {"on_each_member's_sign": {"agree": 2, "disagree": 0}, "on_each_pair's_order": {"agree": 1, "disagree": 0}, "mean_difference": 0.961, "mean_absolute_difference_as_percent_of_the_mean_size": 18.1, "mean_absolute_difference_in_changes_between_members_as_percent_of_their_mean_size": 24.7}}}]}